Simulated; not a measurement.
{"formula": "Li2CoSiO4", "space_group": "Pna2_1", "property": "band gap and magnetic moments under pressure", "method": {"name": "r²SCAN+U (U = 2.3 eV on Co), from cells of slightly less and more volume with the shape and atoms relaxed, at 0 K", "program": "dft", "known_error": "In our tests of r²SCAN on nine mostly stiff crystals without moments, the gap's dE/d ln V was on average 1.0 eV from the measured one and its dE/dP 7 meV per GPa, though a soft crystal's error per GPa can be many times that, and those tests say nothing of a magnet's slopes."}, "notes": ["The remaining notes are on the crystal's structure and ground state.", "In our tests on oxides, the gap in r²SCAN with a U missed measured ones by 0.5 eV on average, and was about as often too wide as too narrow.", "r²SCAN+U can choose the wrong magnetic order, or give one to a crystal that really has none."], "caution": "Some of these results are doubtful; see the notes after them.", "structure": {"cell": {"a": 10.677, "b": 6.233, "c": 4.934}, "sites": [["Li", "4a", 0.0784, 0.243, 0], ["Li", "4a", 0.1621, 1.0006, 0.4997], ["Co", "4a", 0.1648, 0.4937, 0.4971], ["Si", "4a", 0.0861, 0.7502, 0.9927], ["O", "4a", 0.0588, 0.2469, 0.601], ["O", "4a", 0.0889, 0.7503, 0.6612], ["O", "4a", 0.1584, 0.5318, 0.0952], ["O", "4a", 0.1576, 0.9656, 0.1036]], "relaxed_in": "r²SCAN+U (U = 2.3 eV on Co)", "starting_structure": "a calculated one from the Materials Project"}, "values": {"gap_slope_with_pressure_meV_per_GPa": 0.0, "gap_slope_with_log_volume_eV": 0.0, "least_direct_gap_slope_with_log_volume_eV": -0.16, "log_moment_slope_with_log_volume": 0.04, "hydrostatic_bulk_modulus_GPa": 96.5}, "ground_state": {"method": "r²SCAN+U", "program": "dft", "energy_above_hull_meV_per_atom": 0, "band_gap_eV": 4.04, "magnetic_order": "antiferromagnetic"}, "notes_on_the_results": {"notes": ["With 2% less and more volume (steps of 0.02 in ln V), and the shape and atoms relaxed, in the same magnetic order, the pressure changes by +2.02 and −1.84 GPa, which is a bulk modulus of 96.5 GPa. Each 1% of volume changes a by 0.25%, b by 0.40% and c by 0.35%.", "The r²SCAN+U gap changes by −2 meV when squeezed and by −2 meV when stretched, so dE/d ln V is 0.00 eV and dE/dP is 0.0 meV per GPa. The two sides differ, so that slope is rough.", "The least direct gap changes by +1 meV when squeezed and by −5 meV when stretched, so its dE/d ln V is −0.16 eV and its dE/dP is 1.6 meV per GPa. The two sides differ, so that slope is rough.", "The integral of the spin density's size, which is 0.37 μB per atom, changes by −0.07% when squeezed and by +0.07% when stretched, so d ln m/d ln V is 0.04.", "A slope of under 1 eV in the volume is within the method's error, so even its sign is unsure."]}, "run_times": {"this_property": ["r²SCAN+U relaxation in a fixed cell, 7 runs (64 atoms, 60 k-points, spin-polarised): from 92 s (2 steps) to 3.9 min (5 steps) on 16 vCPUs (AMD EPYC), summing to 16 min.", "r²SCAN+U single point with band energies, 3 runs (64 atoms, 60 k-points, bands at 29 k-points, spin-polarised): 83 s to 1.9 min each on 16 vCPUs (AMD EPYC), summing to 5.1 min.", "Together these used 5.7 vCPU-hours."]}}